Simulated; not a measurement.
{"formula": "Cs2Ca(CO3)2", "space_group": "R-3m", "property": "Bader charges", "method": {"name": "r²SCAN, with Bader's analysis of the density", "program": "our DFT code", "known_error": "In our tests on over 100 crystals, our DFT code's and VASP's mean charges of an element differed by 0.01 e in the median, and by about 0.3 e at most, in perchlorates, where our DFT code's match a calculation with all the electrons."}, "notes": ["A Bader charge is not an oxidation state: in a salt it's usually smaller, and in an alloy it also counts how the atoms share the space.", "Our own script averages the atoms' charges, and gives any maximum of the density on a bond between two like atoms of a non-metal or metalloid to those atoms.", "The remaining notes are on the crystal's structure and ground state.", "The gap in r²SCAN is typically 20 to 30% too narrow, by our tests."], "values": {"mean_charges_e": {"Cs": 0.87, "Ca": 1.67, "C": 2.34, "O": -1.35}, "mean_basin_volumes_Å3": {"Cs": 32.1, "Ca": 12.1, "C": 3.5, "O": 16.3}}, "structure": {"cell": {"a": 5.618, "c": 19.908}, "sites": [["Cs", "6c", 0, 0, 0.214], ["Ca", "3a", 0, 0, 0], ["C", "6c", 0, 0, 0.3987], ["O", "18h", 0.1327, 0.8673, 0.6007]], "relaxed_in": "r²SCAN", "starting_structure": "a calculated one, made by putting other elements into a structure from the Materials Project or the Crystallography Open Database and relaxing it with the learned potential PET-OMat"}, "ground_state": {"method": "r²SCAN", "program": "our DFT code", "energy_above_hull_meV_per_atom": 0, "magnetic_order": "none"}, "run_times": {"this_property": ["Our DFT code, r²SCAN single point with Bader charges (11 atoms, 245 k-points): 17 s on 4 vCPUs (Intel Xeon)."]}}